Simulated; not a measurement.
{"formula": "Y3MnTe", "space_group": "P2_1/m", "property": "Bader charges", "method": {"name": "r²SCAN+rVV10, with Bader's analysis of the density", "program": "our DFT code", "known_error": "In our tests on over 100 crystals, our DFT code's and VASP's mean charges of an element differed by 0.01 e in the median, and by about 0.3 e at most, in perchlorates, where our DFT code's match a calculation with all the electrons."}, "notes": ["Sites are numbered by element in the order of the structure's list, and are given only where an element's atoms differ by 0.05 e or more.", "A Bader charge is not an oxidation state: in a salt it's usually smaller, and in an alloy it also counts how the atoms share the space.", "Our own script averages the atoms' charges, and gives any maximum of the density on a bond between two like atoms of a non-metal or metalloid to those atoms.", "Electrons between the atoms, as in an electride, count as an atom's unless the density has a maximum there.", "The values leave out spin–orbit coupling.", "The remaining notes are on the crystal's structure and ground state.", "r²SCAN+rVV10 can give a metal moments that are too large, or that the real one lacks, and can choose the wrong order."], "values": {"mean_charges_e": {"Y": 1.14, "Mn": -1.66, "Te": -1.78}, "charges_of_unlike_sites_e": {"Y1": 1.25, "Y2": 0.82, "Y3": 1.36}, "mean_basin_volumes_Å3": {"Y": 22.0, "Mn": 29.9, "Te": 39.6}}, "structure": {"cell": {"a": 8.588, "b": 3.914, "c": 8.521, "beta": 108.85}, "sites": [["Y", "2e", 0.0767, 0.25, 0.2191], ["Y", "2e", 0.3191, 0.25, 0.9215], ["Y", "2e", 0.6601, 0.25, 0.4147], ["Mn", "2e", 0.0634, 0.25, 0.5827], ["Te", "2e", 0.6264, 0.25, 0.7744]], "relaxed_in": "r²SCAN+rVV10", "starting_structure": "a calculated one from the Alexandria database"}, "ground_state": {"method": "r²SCAN+rVV10", "program": "our DFT code", "energy_above_hull_meV_per_atom": 38, "magnetic_order": "antiferromagnetic"}, "run_times": {"this_property": ["Our DFT code, r²SCAN+rVV10 single point with Bader charges (20 atoms, 216 k-points, spin-polarised): 4.0 min on 16 vCPUs (AMD EPYC)."]}}